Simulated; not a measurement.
{"formula": "MgZn2O3", "space_group": "Immm", "property": "effective masses", "method": {"name": "r²SCAN without spin–orbit coupling or phonons, as the bare bands' conductivity masses, averaged over each edge's carriers at 300 K", "program": "The DFT code and BoltzTraP2 26.3.1", "known_error": "In our tests against HSE06 with spin–orbit coupling, r²SCAN's mean masses were 8% off for the electrons of 12 semiconductors and 13% off for the holes of nine, which were mostly too light."}, "notes": ["A carrier's mass is the harmonic mean over directions.", "The distance to the next band is the least at one k-point, among the states within 0.1 eV of the edge.", "Coordinates of k are in the reciprocal axes of the conventional cell.", "The remaining notes are on the crystal's structure and ground state.", "The gap of an oxide of Zn, Cd, In or tetravalent Sn in r²SCAN is often half the real one."], "caution": "The crystal's structure or ground state is in some doubt; see the notes after the results.", "values": {"electron_mass_mₑ": 0.27, "electron_density_of_states_mass_mₑ": 0.27, "effective_density_of_conduction_states_at_300_K_per_cm3": 3.5e+18, "conduction_bottom_at": "Γ", "distance_to_the_next_conduction_band_eV": "over 5", "hole_mass_mₑ": 1.3, "hole_masses_by_direction_mₑ": {"along b": 0.55, "along c": 3.7, "along a": 4.1}, "hole_density_of_states_mass_mₑ": 3.8, "effective_density_of_valence_states_at_300_K_per_cm3": 1.9e+20, "valence_top_at": "near k = (0, 0.57, 0)", "distance_to_the_next_valence_band_eV": 0.15}, "structure": {"cell": {"a": 3.007, "b": 4.246, "c": 9.005}, "sites": [["Mg", "2a", 0, 0, 0], ["Zn", "4i", 0, 0, 0.3324], ["O", "2d", 0.5, 0, 0.5], ["O", "4j", 0.5, 0, 0.1633]], "relaxed_in": "r²SCAN", "starting_structure": "a calculated one from the Alexandria database"}, "ground_state": {"method": "r²SCAN", "program": "dft", "energy_above_hull_meV_per_atom": 65, "magnetic_order": "none"}, "notes_on_the_results": {"notes": ["Electrons, whose edge lies at Γ: 0.27 mₑ in all directions. Their density-of-states mass, with all bands and valleys, is 0.27 mₑ. At the edge's own wavevector, the next band lies 5.87 eV higher. Among the states within 0.1 eV of the edge, that vertical distance falls to about 5.63 eV.", "The remaining notes are on the crystal's structure and ground state.", "Another structure of this formula, one from Alexandria in space group Cc, lies 18 meV per atom below the crystal."]}, "run_times": {"this_property": ["r²SCAN single point with band energies, 5 runs (6 atoms, 144 k-points): from 7 s (bands at 244 k-points) to 12 s (bands at 320 k-points) on 4 vCPUs (AMD EPYC), summing to 48 s.", "BoltzTraP2, band interpolation and Boltzmann transport (6 atoms, 3 bands, 658 irreducible k-points): 14 s on 4 vCPUs (AMD EPYC).", "Together these used 4.1 vCPU-minutes."]}}